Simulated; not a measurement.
{"formula": "Sr2FeScO5", "space_group": "Cmc2_1", "property": "band gap", "method": {"name": "HSE06, without phonons or spin–orbit coupling", "program": "dft", "known_error": "In our tests on 44 magnetic insulators of 3d metals, HSE06 missed the measured gap, mostly an edge of absorption, by 0.7 eV on average, and was usually too wide."}, "notes": ["Whether the gap is direct is judged in the zone of the magnetic cell, which is twice as large as the crystal's primitive cell and folds its bands.", "Excitations within a partly filled d shell can absorb light far below this gap.", "The remaining notes are on the crystal's structure and ground state.", "r²SCAN+U can choose the wrong magnetic order, or give one to a crystal that really has none."], "caution": "The crystal's structure or ground state is in some doubt; see the notes after the results.", "structure": {"cell": {"a": 3.279, "b": 13.932, "c": 10.551}, "sites": [["Sr", "4a", 0, 0.1182, 0], ["Sr", "4a", 0, 0.135, 0.4235], ["Fe", "4a", 0, 0.4924, 0.2361], ["Sc", "4a", 0, 0.2176, 0.7027], ["O", "4a", 0, 0.0567, 0.6726], ["O", "4a", 0, 0.2853, 0.0714], ["O", "4a", 0, 0.2986, 0.3311], ["O", "4a", 0, 0.3712, 0.7008], ["O", "4a", 0, 0.4991, 0.9124]], "relaxed_in": "r²SCAN+U (U = 2.5 eV on Fe)", "starting_structure": "a calculated one from the Alexandria database"}, "values": {"band_gap_eV": 4.21, "gap_type": "direct", "least_direct_gap_eV": 4.21, "sizes_of_the_largest_moments_within_atomic_spheres_μB": {"Fe": 3.76, "O": 0.21}}, "ground_state": {"method": "r²SCAN+U", "program": "dft", "energy_above_hull_meV_per_atom": 49, "band_gap_eV": 3.11, "magnetic_order": "antiferromagnetic"}, "notes_on_the_results": {"notes": ["The remaining notes are on the crystal's structure and ground state.", "The crystal's relaxation moved far from the starting structure."]}, "run_times": {"this_property": ["HSE06 single point with band energies (36 atoms, 12 k-points, bands at 6 k-points, spin-polarised): 2.5 min on 16 vCPUs (AMD EPYC)."]}}